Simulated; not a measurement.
{"formula": "Sc3PdAl3Ge2", "space_group": "P-62m", "property": "relaxed structure and formation energy", "method": {"name": "r²SCAN", "program": "dft", "known_error": "On alloys and other crystals with few anions or none in our tests, it missed measured formation enthalpies by 0.05 eV per atom and volumes by 1.5% on average. Its competing phases and elements may have used one too. Put on one zero, their energies agreed within 0.13 meV per atom in nine of ten, but about one magnetic run in fifty ended in another state."}, "notes": ["A learned potential took the relaxation's first steps, and DFT finished it. No distortion of lower symmetry was looked for, except any that an order of spins or orbitals brings, so the crystal may be unstable against one.", "The hull is built from a list of measured and predicted phases of these elements, in the same method. Most of those were relaxed by a learned potential and then loosely by DFT, which in a few left the potential's cell as it was.", "In our tests the cohesive energies of 22 transition metals missed by 0.4 eV per atom on average, and a compound carries its elements' errors in proportion.", "The states at the Fermi level are averaged over about 0.1 eV.", "Our list of phases has no other structure of this formula, so none was compared."], "structure": {"cell": {"a": 6.679, "c": 4.069}, "sites": [["Sc", "3f", 0.4176, 0, 0], ["Pd", "1a", 0, 0, 0], ["Al", "3g", 0.7607, 0, 0.5], ["Ge", "2d", "1/3", "2/3", 0.5]], "relaxed_in": "r²SCAN", "before_relaxation": {"source": "a calculated one from the Open Quantum Materials Database", "space_group": "P-62m", "cell": {"a": 6.716, "c": 4.079}, "sites": [["Sc", "3f", 0.418, 0, 0], ["Pd", "1a", 0, 0, 0], ["Al", "3g", 0.7601, 0, 0.5], ["Ge", "2d", "1/3", "2/3", 0.5]]}}, "values": {"formation_energy_eV_per_atom": -0.845, "energy_above_hull_meV_per_atom": 0, "cohesive_energy_eV_per_atom": 4.7, "band_gap_eV": 0.0, "states_at_fermi_level_per_eV_per_atom": 0.42, "unenhanced_sommerfeld_coefficient_mJ_per_K2_per_mol_of_atoms": 1.0, "density_g_per_cm3": 4.94, "volume_Å3_per_atom": 17.47, "magnetic_order": "none", "dimensions_of_bonding": 3, "is_polar": false, "nearest_neighbours_Å": {"Pd–Al": 2.59, "Al–Ge": 2.6, "Sc–Pd": 2.79}, "neighbours": {"Sc": "1 Pd at 2.79 Å, 4 Ge at 2.86 Å, 6 Al (2 at 3.06 and 4 at 3.16 Å) and 4 Sc at 3.47 Å", "Pd": "6 Al at 2.59 Å and 3 Sc at 2.79 Å", "Al": "2 Pd at 2.59 Å, 2 Ge at 2.60 Å, 2 Al at 2.77 Å and 6 Sc (2 at 3.06 and 4 at 3.16 Å)", "Ge": "3 Al at 2.60 Å and 6 Sc at 2.86 Å"}, "shortest_distances_of_other_pairs_Å": {"Ge–Ge": 3.86}, "lowest_mixture_of_other_formulas": [{"formula": "Sc11Al2Ge8", "space_group": "I4/mmm", "share_of_atoms": 0.447, "formation_energy_eV_per_atom": -0.882, "structure_is_from": "the Materials Project"}, {"formula": "Sc4Pd9Al24", "space_group": "P-1", "share_of_atoms": 0.437, "formation_energy_eV_per_atom": -0.713, "structure_is_by_analogy": true}, {"formula": "ScGe", "space_group": "Cmcm", "share_of_atoms": 0.104, "formation_energy_eV_per_atom": -0.895, "structure_is_from": "the Materials Project"}, {"formula": "Pd2Al3", "space_group": "P-3m1", "share_of_atoms": 0.012, "formation_energy_eV_per_atom": -0.804, "structure_is_from": "the Materials Project"}], "energy_above_that_mixture_meV_per_atom": -37}, "notes_on_the_results": {"notes": ["The formation energy is relative to hcp Sc (ferromagnetic in r²SCAN, unlike the real metal; the moments lower it by about 40 meV per atom), fcc Pd (ferromagnetic in r²SCAN, unlike the real metal; the moments lower it by about 10 meV per atom), fcc Al and diamond Ge.", "The relaxed crystal is itself among the listed phases, one from OQMD.", "No lower state came from starting with parallel or opposed spins. The first, coarse run had moments, which died in the relaxation."]}, "run_times": {"relaxation_and_ground_state": ["The learned potential PET-MAD, first guess at the structure, which DFT may not use (9 atoms): 12 s on 4 vCPUs (Intel Xeon).", "r²SCAN single point, 11 runs: from 11 s (9 atoms, 96 k-points, spin-polarised) to 41 s (18 atoms, 135 k-points, spin-polarised, light settings) on 4 vCPUs (AMD EPYC), summing to 3.6 min.", "r²SCAN single point, 3 runs (18 atoms, spin-polarised, light settings): from 25 s to 31 s (both of those: 180 k-points) on 16 vCPUs (AMD EPYC), summing to 83 s.", "r²SCAN relaxation, 2 runs (9 atoms, 324 k-points, spin-polarised, 4 steps): 12 to 17 s each on 16 vCPUs (AMD EPYC).", "r²SCAN single point with band energies (9 atoms, 360 k-points, bands at 134 k-points): 28 s on 4 vCPUs (AMD EPYC).", "Together these used 47 vCPU-minutes."]}}